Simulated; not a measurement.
{"formula": "K2TiO2S", "space_group": "C2/c", "property": "spin–orbit splittings at the band edges", "method": {"name": "r²SCAN with spin–orbit coupling", "program": "dft", "known_error": "In our tests on 11 semiconductors with no atom heavier than tellurium, r²SCAN's split-off energies were typically 5% under the measured ones (in Carrier and Wei, arXiv:cond-mat/0403409), while its gaps are usually too narrow, and its spin splittings have had only one test against measurement (Sakano et al., arXiv:1205.3005)."}, "notes": ["The bands, and so the gap, were made self-consistent with spin–orbit coupling, with no atom moved.", "The crystal has an inversion, which with time reversal keeps every level twofold, so no band's spins are split.", "Coordinates of k are in the reciprocal axes of the conventional cell.", "The remaining notes are on the crystal's structure and ground state.", "The gap in r²SCAN is typically 20 to 30% too narrow, by our tests."], "structure": {"cell": {"a": 10.14, "b": 8.323, "c": 5.45, "beta": 90.12}, "sites": [["K", "8f", 0.1753, 0.1619, 0.2561], ["Ti", "4e", 0, 0.5615, 0.25], ["O", "8f", 0.1223, 0.4794, 0.4781], ["S", "4e", 0, 0.8362, 0.25]], "relaxed_in": "r²SCAN", "starting_structure": "a calculated one, made by putting other elements into a structure from the Materials Project or the Crystallography Open Database and relaxing it with the learned potential PET-OMat"}, "values": {"r²SCAN_gap_without_the_coupling_eV": 2.96, "r²SCAN_gap_with_the_coupling_eV": 2.96, "valence_top_at": "Γ", "conduction_bottom_at": "near k = (0.79, 0, −0.15)", "valence_spin_splitting_meV": 0, "valence_spin_splitting_coefficient_α_eV_Å": 0, "conduction_spin_splitting_meV": 0, "conduction_spin_splitting_coefficient_α_eV_Å": 0}, "ground_state": {"method": "r²SCAN", "program": "dft", "energy_above_hull_meV_per_atom": 0, "magnetic_order": "none"}, "notes_on_the_results": {"notes": ["Without the coupling, neither edge is a threefold level that lies clear of the other bands, so no split-off energy is given."]}, "run_times": {"this_property": ["r²SCAN+SOC single point with band energies (12 atoms, 48 k-points, with a search for the band edges over many further k-points): 12 s on 16 vCPUs (Intel Xeon)."]}}